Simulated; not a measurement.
{"formula": "Ra3Mo2O6N2", "space_group": "R-3m", "property": "relaxed structure and formation energy", "method": {"name": "r²SCAN", "program": "dft", "known_error": "On oxides and halides in our tests, it missed measured formation enthalpies by 0.07 eV per atom and volumes by 1% on average."}, "notes": ["A learned potential took the relaxation's first steps, and DFT finished it. No distortion of lower symmetry was looked for, except any that an order of spins or orbitals brings, so the crystal may be unstable against one.", "The values with spin–orbit coupling rest on a further run, with no atom moved. All the others leave it out.", "The hull is built from a list of measured and predicted phases of these elements, in the same method. Most of those were relaxed by a learned potential and then loosely by DFT, which in a few left the potential's cell as it was.", "In our tests the cohesive energies of 22 transition metals missed by 0.4 eV per atom on average, and a compound carries its elements' errors in proportion.", "A label such as Ra1 counts that element's sites, in the structure's order.", "The formation energy is relative to bcc Ra, bcc Mo, O₂ molecules and N₂ molecules.", "Our list of phases has no other structure of this formula, so none was compared.", "Nearly all the compounds of Ra from which the hull is built are copies of like elements' compounds, so a missing competing phase is likelier than usual.", "Radium has no stable isotope, so this crystal is radioactive.", "In a wide-gap oxide of Ti, V, Nb, Ta, Mo or W, the gap in r²SCAN is typically 0 to 15% below the measured edge of absorption, by our tests."], "structure": {"cell": {"a": 6.094, "c": 22.019}, "sites": [["Ra", "3a", 0, 0, 0], ["Ra", "6c", 0, 0, 0.2032], ["Mo", "6c", 0, 0, 0.4076], ["O", "18h", 0.1638, 0.8362, 0.565], ["N", "6c", 0, 0, 0.3293]], "relaxed_in": "r²SCAN", "before_relaxation": {"source": "a guess, made by putting other elements into another crystal's structure, with its cell estimated from like compounds, by learned potentials and a fit to DFT's volumes", "space_group": "R-3m", "cell": {"a": 6.131, "c": 22.283}, "sites": [["Ra", "3a", 0, 0, 0], ["Ra", "6c", 0, 0, 0.207], ["Mo", "6c", 0, 0, 0.4106], ["O", "18h", 0.1644, 0.8356, 0.5634], ["N", "6c", 0, 0, 0.3327]]}}, "values": {"formation_energy_eV_per_atom": -2.292, "energy_above_hull_meV_per_atom": 0, "cohesive_energy_eV_per_atom": 5.54, "band_gap_eV": 3.5, "gap_is_direct": false, "least_direct_gap_eV": 3.64, "density_g_per_cm3": 6.99, "volume_Å3_per_atom": 18.16, "magnetic_order": "none", "formation_energy_with_spin_orbit_eV_per_atom": -2.289, "band_gap_with_spin_orbit_eV": 3.49, "least_direct_gap_with_spin_orbit_eV": 3.64, "dimensions_of_bonding": 3, "is_polar": false, "nearest_neighbours_Å": {"Mo–N": 1.72, "Mo–O": 1.83, "Ra–N": 2.78, "Ra–O": 2.86}, "neighbours": {"Ra1": "6 O at 2.87 Å and 6 N at 3.52 Å", "Ra2": "1 N at 2.78 Å and 9 O (3 at 2.86 and 6 at 3.11 Å)", "Mo": "1 N at 1.72 Å and 3 O at 1.83 Å [MoNO₃ tetrahedron]", "O": "1 Mo at 1.83 Å and 4 Ra (1 at 2.86, 1 at 2.87 and 2 at 3.11 Å)", "N": "1 Mo at 1.72 Å and 4 Ra (1 at 2.78 and 3 at 3.52 Å)"}, "shortest_distances_of_other_pairs_Å": {"Ra–Mo": 3.73, "Ra–Ra": 3.87}, "lowest_mixture_of_other_formulas": [{"formula": "Ra3Mo2O9", "space_group": "R-3c", "share_of_atoms": 0.538, "formation_energy_eV_per_atom": -2.732, "structure_is_by_analogy": true}, {"formula": "RaMoON2", "space_group": "P2_1/c", "share_of_atoms": 0.385, "formation_energy_eV_per_atom": -1.404, "structure_is_by_analogy": true}, {"formula": "RaO", "space_group": "Fm-3m", "share_of_atoms": 0.077, "formation_energy_eV_per_atom": -2.527, "structure_is_by_analogy": true}], "energy_above_that_mixture_meV_per_atom": -86}, "notes_on_the_results": {"notes": ["Through its 6 O and 6 N, Ra1 shares faces with 8 Ra, and edges with 6 Ra and 6 Mo. Through its 9 O and 1 N, Ra2 shares faces with 7 Ra, edges with 3 Mo, and corners with 6 Ra and 4 Mo. Through its 3 O and 1 N, Mo shares edges with 6 Ra, and corners with 4 Ra.", "The relaxed crystal is itself among the listed phases, one built by analogy with a form of Ba₃Mo₂O₆N₂.", "No moments survive from a start with parallel spins.", "The band gap is indirect, from the zone-boundary point k = (0, 0, 1.5) to the zone-boundary point k = (0.5, 0, 0.5). The least direct gap lies at a point near k = (0.42, 0, 0.84). Here k is in the reciprocal axes of the conventional cell."]}, "run_times": {"relaxation_and_ground_state": ["The learned potential PET-MAD, first guess at the structure, which DFT may not use (13 atoms): 11 s on 4 vCPUs (Intel Xeon).", "r²SCAN single point, 3 runs (13 atoms): from 10 s (25 k-points) to 34 s (49 k-points, spin-polarised) on 4 vCPUs (Intel Xeon), summing to 70 s.", "r²SCAN relaxation (13 atoms, 49 k-points, 7 steps): 59 s on 4 vCPUs (Intel Xeon).", "r²SCAN single point with band energies, 3 runs (13 atoms, 49 k-points): from 20 s (bands at 22 k-points) to 24 s (bands at 48 k-points) on 4 vCPUs (Intel Xeon), summing to 68 s.", "r²SCAN+SOC single point with band energies (13 atoms, 25 k-points, bands at 9 k-points): 23 s on 16 vCPUs (Intel Xeon).", "Together these used 20 vCPU-minutes."]}}